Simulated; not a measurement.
{"title": "Selective deposition: a molecule's loss from a full layer of BuNH₂ [butylamine] on bare Ru(0001), by heat", "notation": "A star marks what is bound to the surface. Where an atom or a bond is called the face's, it may be the layer's.", "scope": "Only a few sorts of loss were searched, and “the by-product” is whatever leaves the layer. The molecule's going back as it came isn't among them.", "series": [{"series": "Selective deposition: a molecule's loss from a layer of BuNH₂ [butylamine] on each surface, by heat", "what_changes": "the surface"}, {"series": "Selective deposition: a molecule's loss from a layer of each inhibitor on bare Ru(0001), by heat", "what_changes": "the inhibitor"}], "method": {"slab": "The slab was cut from the bulk crystal, with 4 atomic layers. The lowest 2 are held at the bulk's places. Its pattern was then repeated in a wider cell. It carries a layer of C₄H₁₀N from BuNH₂, held by C–Ru and N–Ru bonds (BuNH₂ → C₄H₁₀N* + ½ H₂), with 4 in the cell, or 2.5 per nm². Learned potentials proposed that packing, and it's full by our own criterion. For each sort of loss up to three molecules were tried, from the half that the potential finds better held (or the nearest pairs, for a disulfide), and the easiest is given. A weaker one may go sooner, and the last ones later. For this record DFT relaxed all but the 50 held atoms of the slab's 160 (Ru₁₀₀C₁₆H₄₀N₄), in a periodic cell of 13.49 by 13.49 Å at 120° (1.57 nm²) that is 27.5 Å high.", "dft": "Plane-wave PAW DFT, with a cutoff of 510 eV (around which the plane waves fade out), a 2×2 mesh of k-points shifted from Γ by 0.5 and 0.5 of a step, Gaussian smearing of 0.2 eV and a dipole correction. Each gas is one molecule in a box, at the same cutoff. Structures were converged on r²SCAN+rVV10's own forces, to 0.03 eV/Å unless a doubt says otherwise, by our optimiser, in which a learned potential only chooses the next point. Each energy is then a single point with a search for lower electronic states, magnetic ones included. The values in optB88-vdW, rev-vdW-DF2 and RPBE are such single points on r²SCAN+rVV10's structures, and not those methods' own minima or saddles. RPBE has no dispersion term, so can put a state that dispersion binds, as it does a large adsorbed molecule, far too high.", "search_for_reactions": "The sorts of reaction were chosen by rule, from the molecule's groups and the face's sites. Each was searched with the potential PET-MAD (PET-MAD-S 1.6, learned from r²SCAN without spin), with D3(BJ) added, from many conformers at a few sites of each kind, by climbing from half-made bonds and by driving them. DFT followed the likeliest paths of the likeliest sorts, going by their tops and by how firmly their products are held. A product is its own path's, and a lower one may lie at another site. A saddle has a negative curvature in DFT, and was followed down on both sides. No barrier was searched for between the layer and a path's own start. A lower path, or another reaction altogether, may exist.", "warnings": "The optimiser's points go through the program's interface for dynamics, which can warn of a trajectory's energy whenever the search jumps to an unrelated structure. A real change of electronic state at a given structure shows against its single point, and is then listed as a doubt.", "states": "All of these are r²SCAN+rVV10's, unless a key names another method. An atom's number is its place in the cell, and a bonded neighbour is any atom within about 1.3 times the sum of the covalent radii, which at a saddle can be a mere contact. Energies count from the surface before the step, with any arriving gas far away. An imaginary wavenumber is from DFT's curvature along a direction that the optimiser's model gave, so its size is a lower limit. Where a molecule has no bound empty level, its LUMO is a state of its box. The dipole is the whole cell's, and is positive where its positive end is on top. Lists of vibrations hold the other atoms still, and so can give a smaller imaginary one. Positions are those of the molecule and the atoms that hold it, with the vacuum along +z."}, "known_errors": ["This method's transition states missed our check against measurements: r²SCAN+rVV10 put 18 of 19, mostly of small molecules on silicon and metals, lower against the gas than experiments do, and was off by 0.38 eV on average (76% of their mean size, or 3.7 decades in a rate at 250 °C), and rev-vdW-DF2 by 0.30 eV (59%). A second check judged r²SCAN+rVV10's mean errors by pass marks that we fixed beforehand. Its measurements are mostly of small molecules, and its desorptions mostly of weakly bound ones, near 200 K. The 55 free-energy barriers to desorption from metals were 22% off, mostly too high, which passes, but is no better than guessing one value for all (rev-vdW-DF2 was 30% off, mostly too low, and misses). Without Au and Ag r²SCAN+rVV10's error is 32%, which would miss. The 31 on bare oxides and graphite were 18% off, which passes (rev-vdW-DF2 was 29% off, and misses). The 20 prefactors of desorption were 1.5 decades off, mostly too high, which only just passes, but is no better than guessing one value for all. The 16 free-energy barriers to a first reaction on metals were 26% off, mostly too low, which misses (rev-vdW-DF2 was 26% off, mostly too low, and misses). The 14 free-energy barriers to a layer's decomposition on metals were 51% off, mostly too high, which misses, and is no better than guessing one value for all (rev-vdW-DF2 was 50% off, and misses). The worst was four times too high, in a perfect layer that left its fragments no free site, and 3 more layers gave no value. The 10 chances that a precursor reacts at a collision were 4.2 decades off, too high in 8, which misses, and is no better than guessing one value for all (rev-vdW-DF2 was 4.0 decades off, too high in 8, and misses). About half of those references are our estimates from the dose that saturates a face, whereas the calculation is for its best site. The 12 chances that H₂ or CH₄ reacts at a collision with a metal were 1.6 decades off, too high in 12, which passes (rev-vdW-DF2 was 1.0 decades off, too high in 10, and passes). The 43 full layers' densities were 27% off, which misses. On metals the outcome was right for 42 of 43 molecules that react on heating, and 18 of 27 that leave whole, which misses. Another 5 of its slowest cases hadn't ended. No rate was checked for a precursor of Mo, Ru or Hf, on a native oxide, or for any precursor on a layer.", "Outside the rates, energies are electronic ones, extrapolated to no smearing, with no zero-point, thermal or entropy terms and no spin–orbit coupling. They hold for this slab and coverage, and the slab's size wasn't varied for this case.", "The layer is one small, perfect patch, and its neighbours' rearranging adds noise to every energy. A molecule beside a gap, a step or an earlier loss may go much sooner. One that has made further bonds to the face or to its neighbours, which this layer leaves out, may go much later.", "These are calculated steps on ideal slabs, and no forecast of whether or where a film grows, even where the methods agree. A rule that we built on such steps called 22 of 50 published cases of selective deposition rightly (44%), where always saying “no selectivity” gets 25."], "doubts": ["Some of these results are doubtful; see the notes after them."], "reactions": [{"sort": "loss of a β hydrogen", "equation": "C₄H₁₀N* → C₄H₉N + H*", "reacting_bonds": {"where_the_path's_search_began": "with that hydrogen brought to a Ru atom bonded to one N and nine Ru, for the first molecule that was tried", "bonds_to_break": ["C104–H112"], "pairs_that_the_search_drew_together": ["H112–Ru86"], "bonds_free_to_break_or_stay": ["C103–Ru87", "N105–Ru86"]}, "outcome": "One saddle was found on the path.", "reference": "Its energies count from another form of the surface, 0.03 eV above the prepared one in r²SCAN+rVV10.", "values": [{"quantity": "energy of the highest saddle, from the surface before it", "eV": {"r²SCAN+rVV10": 0.69, "optB88-vdW": 0.84, "rev-vdW-DF2": 0.67, "RPBE": 0.84}, "agreement": "The slab's 3 methods with dispersion agree on the sign, and span 0.17 eV, or 25% of r²SCAN+rVV10's value. RPBE, without dispersion, has the same sign as r²SCAN+rVV10."}, {"quantity": "reaction energy with all the products on the surface, from the surface before it", "eV": {"r²SCAN+rVV10": -0.05, "optB88-vdW": 0.08, "rev-vdW-DF2": -0.06, "RPBE": 0.06}, "agreement": "The slab's 3 methods with dispersion disagree on the sign, and span 0.14 eV, about a value near zero. RPBE, without dispersion, has the opposite sign to r²SCAN+rVV10."}, {"quantity": "reaction energy with the by-product in the gas, from the surface before it", "eV": {"r²SCAN+rVV10": 1.7, "optB88-vdW": 1.64, "rev-vdW-DF2": 1.5, "RPBE": -0.01}, "agreement": "The slab's 3 methods with dispersion agree on the sign, and span 0.20 eV, or 12% of r²SCAN+rVV10's value."}, {"quantity": "desorption energy of the by-product, which includes the surface's relaxation afterwards, with no barrier searched for", "eV": {"r²SCAN+rVV10": 1.75, "optB88-vdW": 1.56, "rev-vdW-DF2": 1.55, "RPBE": -0.07}, "agreement": "The slab's 3 methods with dispersion agree on the sign, and span 0.20 eV, or 11% of r²SCAN+rVV10's value. RPBE, without dispersion, has the opposite sign to r²SCAN+rVV10."}], "states": [{"state": "the path's start", "is": "a minimum", "energy_eV": 0.01, "lengths_Å": {"C104–H112": 1.1, "H112–Ru86": 3.23, "C103–Ru87": 2.17, "N105–Ru86": 2.19}}, {"state": "the saddle", "is": "a saddle", "energy_eV": 0.69, "lengths_Å": {"C104–H112": 1.52, "H112–Ru86": 3.19, "C103–Ru87": 2.15, "N105–Ru86": 2.19}, "imaginary_wavenumber_per_cm": 937, "bonded_neighbours_Å": {"Ru86": "N105 2.19, 9 Ru at 2.61 to 2.74", "Ru87": "C103 2.15, 9 Ru at 2.57 to 2.74", "C103": "H111 1.12, C104 1.51, C102 1.54, Ru87 2.15", "C104": "H113 1.10, N105 1.47, C103 1.51, Ru91 2.26", "N105": "H114 1.02, H115 1.02, C104 1.47, Ru86 2.19", "H112": "Ru91 1.64"}, "bader_charges_e": {"Ru86": 0.12, "Ru87": 0.1, "C103": -0.15, "C104": 0.2, "N105": -1.06, "H112": -0.03}, "work_function_eV": 2.98, "dipole_e_Å": 1.89, "other_bonds_since_the_reactants": "Ru91–C104 and Ru91–H112 formed"}, {"state": "the path's end", "is": "a minimum", "energy_eV": -0.05, "lengths_Å": {"C104–H112": 2.52, "H112–Ru86": 3.24, "C103–Ru87": 2.15, "N105–Ru86": 2.18}, "bonded_neighbours_Å": {"Ru86": "N105 2.18, 9 Ru at 2.60 to 2.75", "Ru87": "C103 2.15, 9 Ru at 2.57 to 2.75", "C103": "H111 1.11, C104 1.49, C102 1.53, Ru87 2.15", "C104": "H113 1.10, N105 1.48, C103 1.49, Ru91 2.15", "N105": "H114 1.02, H115 1.02, C104 1.48, Ru86 2.18", "H112": "Ru91 1.83, Ru95 1.87, Ru100 1.88"}, "bader_charges_e": {"Ru86": 0.14, "Ru87": 0.11, "C103": -0.15, "C104": 0.17, "N105": -1.07, "H112": -0.26}, "work_function_eV": 3.1, "dipole_e_Å": 1.79, "other_bonds_since_the_reactants": "Ru91–C104, Ru91–H112, Ru95–H112 and Ru100–H112 formed"}, {"state": "the surface after the step", "is": "a minimum", "lengths_Å": {"H112–Ru86": 3.22}, "bonded_neighbours_Å": {"Ru86": "9 Ru at 2.56 to 2.71", "Ru87": "9 Ru at 2.58 to 2.70", "H112": "Ru91 1.84, Ru95 1.86, Ru100 1.92"}, "bader_charges_e": {"Ru86": -0.07, "Ru87": -0.08, "H112": -0.27}, "work_function_eV": 3.37, "dipole_e_Å": 1.56, "other_bonds_since_the_reactants": "Ru91–H112, Ru95–H112 and Ru100–H112 formed"}, {"state": "the leaving gas", "is": "a molecule of C₄H₉N", "bonded_neighbours_Å": {"C103": "H111 1.09, C104 1.34, C102 1.49", "C104": "H113 1.09, C103 1.34, N105 1.39", "N105": "H115 1.01, H114 1.01, C104 1.39"}, "bader_charges_e": {"C103": -0.02, "C104": 0.38, "N105": -1.15}, "homo_lumo_gap_eV": {"r²SCAN+rVV10": 4.65}}], "vibrations_at_its_top": {"method": "r²SCAN+rVV10, harmonic, with imaginary wavenumbers written as negative", "moving_atoms": "C4H10NRu", "zero_point_energy_less_the_reactants_eV": -0.19, "wavenumbers_per_cm": [3503, 3413, 3080, 3074, 3013, 3005, 2965, 2944, 2647, 2007, 1591, 1491, 1484, 1461, 1383, 1313, 1299, 1289, 1237, 1211, 1173, 1106, 1090, 1034, 1015, 989, 952, 890, 839, 763, 647, 597, 508, 504, 428, 327, 306, 251, 222, 211, 203, 165, 147, 133, 118, 77, 49, -945]}, "positions_Å": {"the saddle": "Ru86 9.43 5.46 12.35; Ru87 6.69 5.47 12.34; Ru91 8.10 7.79 12.37; C101 6.27 5.98 16.80; C102 6.21 5.39 15.38; C103 6.66 6.38 14.28; C104 8.03 6.96 14.47; N105 9.07 5.91 14.46; H106 5.86 5.28 17.53; H107 7.30 6.20 17.10; H108 5.71 6.91 16.85; H109 6.81 4.48 15.33; H110 5.20 5.07 15.15; H111 5.95 7.25 14.37; H112 8.70 8.17 13.85; H113 8.11 7.55 15.39; H114 9.94 6.23 14.87; H115 8.77 5.07 14.94", "the surface after the step": "Ru86 9.44 5.44 12.31; Ru87 6.74 5.44 12.30; Ru91 8.05 7.76 12.33; Ru95 10.79 7.75 12.33; Ru100 9.44 10.11 12.31; H112 9.41 8.49 13.34"}}], "rates": {"about": "Rates are by transition-state theory, from each named method's energies on r²SCAN+rVV10's structures, with a value for each temperature. The spread is the range of the methods' logarithms. rev-vdW-DF2 and optB88-vdW are close kin, so their agreement shows little. Gases are ideal, with their translation, rigid rotation, symmetry number and spin. Calculated vibrations are r²SCAN+rVV10's harmonic ones, of the whole molecule and of the surface's light atoms that it engages. A small imaginary one counts as real, and any under 50 cm⁻¹ is raised to that. Every site is taken to cover 0.2 nm², to match the calculated one, to ignore its neighbours and to trap each molecule that strikes it while it's empty. Desorption follows from that by detailed balance. “At once” marks a constant over kT/h, about 10¹³ s⁻¹, where this theory fails and no spread is given. A reaction's rate is how fast an unreacted site is converted for good, if that were its only reaction. A layer's group that leaves as a molecule counts as lost only once it's in the gas. Tunnelling, other conformers and a weakly bound molecule's free gliding are left out, so the spread isn't the whole error. These are single steps on an ideal face, and not rates of growth.", "celsius": [150, 250, 350, 450], "reactions": [{"equation": "C₄H₁₀N* → C₄H₉N + H*", "vibrations": "calculated", "over_its_transition_state": {"log10_prefactor_per_second_at_250_C": 13.6, "arrhenius_activation_energy_eV_at_250_C": {"r²SCAN+rVV10": 0.56, "rev-vdW-DF2": 0.54, "optB88-vdW": 0.71}, "log10_rate_constant_per_second": {"r²SCAN+rVV10": [7.0, 8.3, 9.1, 9.8], "rev-vdW-DF2": [7.2, 8.4, 9.3, 9.9], "optB88-vdW": [5.2, 6.8, 7.9, 8.7], "spread": [2.0, 1.6, 1.4, 1.2]}}, "log10_reverse_rate_constant_per_second": {"r²SCAN+rVV10": [4.6, 6.3, 7.4, 8.3], "rev-vdW-DF2": [4.7, 6.4, 7.6, 8.4], "optB88-vdW": [4.4, 6.1, 7.3, 8.2], "spread": [0.3, 0.3, 0.3, 0.2]}, "desorption_of_its_by_product": {"log10_prefactor_per_second_at_250_C": 19.2, "arrhenius_activation_energy_eV_at_250_C": {"r²SCAN+rVV10": 1.7, "rev-vdW-DF2": 1.51, "optB88-vdW": 1.51}, "log10_rate_constant_per_second": {"r²SCAN+rVV10": [-1.1, 2.8, 5.4, 7.3], "rev-vdW-DF2": [1.2, 4.7, 7.0, 8.6], "optB88-vdW": [1.2, 4.6, 7.0, 8.6], "spread": [2.3, 1.9, 1.6, 1.3]}}, "log10_rate_per_site_per_second": {"r²SCAN+rVV10": [-1.1, 2.8, 5.4, 7.3], "rev-vdW-DF2": [1.2, 4.7, 7.0, 8.6], "optB88-vdW": [1.1, 4.6, 6.8, 8.3], "spread": [2.3, 1.9, 1.6, 1.3]}}]}, "notes_on_the_results": {"doubts": ["The layer is crowded, in that its weakest molecule gains 0.6 eV less than a lone one in r²SCAN+rVV10. Any one molecule's loss can relieve that, so a fast loss may only thin the layer.", "Its molecules also rest on the face by a fully bonded N, O or S. Scissions at that atom weren't searched, so the layer may go far sooner than this."]}, "run_times": ["r²SCAN+rVV10 relaxation, with the learned potential PET-MAD choosing the steps, 3 runs (146 to 160 atoms): 191 to 666 s each on 16 vCPUs (AMD EPYC, Intel Xeon).", "r²SCAN+rVV10 single point, with a search for lower electronic states, 6 runs (146 to 160 atoms): 1,484 to 4,119 s each on 16 vCPUs (AMD EPYC, Intel Xeon).", "search for the step's paths with the learned potential PET-MAD and D3(BJ) (160 atoms): 1,673 s on 32 vCPUs (Intel Xeon).", "r²SCAN+rVV10 search for saddles and their ends in the DFT code, with the learned potential PET-MAD choosing the steps (160 atoms): 5,695 s on 16 vCPUs (Intel Xeon).", "r²SCAN+rVV10 relaxation of a molecule in the DFT code, with the learned potential PET-MAD choosing the steps (14 atoms): 27 s on 8 vCPUs (AMD EPYC).", "r²SCAN+rVV10 single point of a molecule in the DFT code, with a search for lower electronic states (14 atoms): 37 s on 8 vCPUs (AMD EPYC).", "rev-vdW-DF2 single point of a molecule in the DFT code, with a search for lower electronic states (14 atoms): 21 s on 8 vCPUs (AMD EPYC).", "optB88-vdW single point of a molecule in the DFT code, with a search for lower electronic states (14 atoms): 22 s on 8 vCPUs (AMD EPYC).", "RPBE single point of a molecule in the DFT code, with a search for lower electronic states (14 atoms): 12 s on 8 vCPUs (AMD EPYC).", "rev-vdW-DF2 single point, with a search for lower electronic states (160 atoms): 692 s on 16 vCPUs (AMD EPYC).", "optB88-vdW single point, with a search for lower electronic states (160 atoms): 1,278 s on 16 vCPUs (Intel Xeon).", "RPBE single point, with a search for lower electronic states (160 atoms): 1,890 s on 16 vCPUs (Intel Xeon).", "rev-vdW-DF2 single points on 3 structures in the DFT code, with a search for lower electronic states (160 atoms): 1,928 s on 16 vCPUs (AMD EPYC).", "optB88-vdW single points on 3 structures in the DFT code, with a search for lower electronic states (160 atoms): 1,952 s on 16 vCPUs (AMD EPYC).", "RPBE single points on 3 structures in the DFT code, with a search for lower electronic states (160 atoms): 2,476 s on 16 vCPUs (Intel Xeon).", "r²SCAN+rVV10 force constants by finite differences in the DFT code, 9 runs (146 to 160 atoms): 435 to 11,445 s each on 16 vCPUs (AMD EPYC, Intel Xeon).", "r²SCAN+rVV10 force constants by finite differences in the DFT code (14 atoms): 867 s on 8 vCPUs (Intel Xeon)."]}